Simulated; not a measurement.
{"property": "adsorption energy", "adsorbate": "BCl3", "adsorbate_name": "boron trichloride", "adsorbate_formula": "BCl3", "surface": "bare Ru(10-10)", "definition": "The energy of the slab with one adsorbate, less those of the relaxed clean slab and the free adsorbate, so that a negative one means binding. It has no zero-point, thermal or spin–orbit term.", "method": "Plane-wave PAW DFT, with a dipole correction and Gaussian smearing of 0.2 eV, extrapolated to none. r²SCAN+rVV10 relaxed the slabs at a cutoff of 570 eV with a Γ-centred 3×3 mesh. rev-vdW-DF2 and vdW-DF2 each relaxed the lowest structure and its references again, with no search of its own (so a looser form may be lower in it) and with the slab scaled to its own lattice, at 510 eV (570 for vdW-DF2). The free adsorbate is in a box, at Γ with 0.01 eV of smearing. The DFT code's cutoffs are the middle of a smooth edge, and its single points have its search for lower electronic states. The slab's runs have no spin, though r²SCAN+rVV10 would lower the clean one's free energy at this smearing by 0.22 eV by making it magnetic, which is probably an artefact.", "slab": "The slab was cut from the bulk crystal, with 8 atomic layers. The lowest 4 are held at the bulk's places. Its cell has 64 Ru, and one adsorbate on one side, which is 1.09 per nm².", "search": "The learned potential PET-MAD with D3 and another learned potential proposed poses from 208 starts and 48 further moves. DFT took a few steps in 13 trials, and went on to relax 4. The search was for the whole molecule, and didn't look for its reactions, whose products may lie much lower. Starts were put in contact, so a barrier may lie between the gas and a structure here.", "known_errors": "Against 16 measured energies of NH₃ and small organic molecules on Cu, Ag, Au and Pt, r²SCAN+rVV10 failed our check. It missed them by 0.22 eV on average (31% of their mean), always binding too strongly, and changes between like cases by 0.22 eV (42%). The other methods' errors in the energies were 11% in rev-vdW-DF2, 34% in vdW-DF2 and 55% in RPBE (4 cases). None of those adsorbates had B or Cl. Against the RPA on its own structures, on Cu, Ru, Mo and TiN, r²SCAN+rVV10 bound molecules more strongly by 0.42 eV on average (44%, in 38 cases), and atoms and radicals by 0.45 eV (12%, in 17). rev-vdW-DF2 did so by 21% and 13%. In 70 random cases, two searches that were at least as thorough as this one differed by over 0.05 eV in five (by up to 1.2 eV, or about 50%), and in a sixth only one of them found a minimum with the molecule whole. So a lower structure is missed in a few per cent or more. In 25 cases, 1.3 to 2 times the area moved the energy by 0.02 eV on average (1%), and 0.19 at most. On ten metallic faces two more held layers moved CO's and O's energies by 0.06 eV on average (2%), and by 0.13 at most.", "adsorption_energy_eV": {"r²SCAN+rVV10": -2.6, "rev-vdW-DF2": -2.29, "vdW-DF2": -1.07}, "agreement": "The 3 functionals agree on the sign. They span 1.53 eV, or 59% of r²SCAN+rVV10's value.", "lower_product_from_another_start": {"about": "So in r²SCAN+rVV10 the whole adsorbate is at best metastable. The barrier to this wasn't calculated and may be high, and other products may lie lower.", "binding": "It is split into BCl (bonded to the surface's Ru) and 2 × Cl (bonded to the surface's Ru). Within the adsorbate 2 B–Cl bonds opened.", "energy_from_the_same_zero_eV": {"r²SCAN+rVV10": -4.41, "rev-vdW-DF2": -3.99, "vdW-DF2": -2.8}}, "log10_of_the_desorption_rate_per_s": {"about": "Only an estimate, which takes the binding energy for the barrier. Its prefactor of 1e16 per second is assumed, and could be off by two or three powers of ten. Each 0.1 eV of error in the energy is about another, and r²SCAN+rVV10 mostly binds too strongly, so the true rate is probably higher, and may lie outside the range. A reaction may come first.", "150 °C": {"r²SCAN+rVV10": -15, "range_over_the_functionals": [-15, 3]}, "300 °C": {"r²SCAN+rVV10": -7, "range_over_the_functionals": [-7, 7]}}, "in_r²SCAN+rVV10": {"geometry": {"about": "A bond here is a distance within 0.4 Å of the sum of two covalent radii, or 0.3 Å with H.", "binding": "Its B is bonded to 1 Ru of the surface; 2 of its Cl are each bonded to 1 Ru of the surface; 1 of its Cl is bonded to 2 Ru of the surface.", "bonds_to_the_surface": {"adsorbate B (which had bonds to 3 Cl) to surface Ru": {"ang": [2.12], "bond_index_ICOBI": [0.68]}, "adsorbate Cl (which had bonds to 1 B) to surface Ru": {"ang": [2.45, 2.45, 2.55, 2.55], "bond_index_ICOBI": [0.27, 0.27, 0.21, 0.21]}}, "height_of_its_lowest_B_over_the_outermost_Ru_ang": 1.43, "its_most_changed_bonds_free_and_adsorbed_ang": {"B–Cl": [[1.739, 2.03], [1.739, 1.91], [1.739, 1.91]]}, "angles_free_and_adsorbed_deg": {"at its bonded B": [[120.0, 120.0, 120.0], [103.3, 105.8, 105.8]]}, "largest_move_in_the_slab_but_for_H_ang": {"Ru": 0.1}, "shortest_distance_to_its_periodic_images_ang": 6.94}, "parts_of_the_energy_eV": {"straining_the_slab": 0.15, "straining_the_adsorbate": 2.87, "joining_the_two_in_those_shapes": -5.62}, "rVV10's_term_within_the_whole_eV": -0.6, "bader_charges_e": {"net_on_the_adsorbate's_atoms": -0.62, "at_its_closest_bonds_before_and_after": {"adsorbate B (which had bonds to 3 Cl)": [2.12, 1.2], "adsorbate Cl (which had bonds to 1 B)": [-0.71, -0.63], "surface Ru": [-0.03, -0.03]}}, "dipole_of_the_free_adsorbate_debye": 0.0, "work_function_clean_and_covered_eV": [4.83, 4.68], "d_band_centre_of_the_clean_site_from_the_fermi_level_eV": {"Ru": -1.82}, "vibrations": {"about": "Harmonic and unscaled. The slab is fixed but for atoms bonded to the adsorbate (unless 6.5 or more times as heavy as their partner), so some modes are partly the slab's. The zero-point change is with all of it fixed. The adsorbed list has only modes with over 12% of their kinetic energy on the adsorbate. Modes against the surface are rough, and those under 100 cm⁻¹ aren't listed.", "free_per_cm": [956, 953, 471, 455, 254, 254], "adsorbed_per_cm": [575, 512, 357, 272, 248, 229, 208, 194, 192, 169, 161, 159, 133, 126], "change_of_zero_point_energy_on_adsorption_eV": -0.03}, "other_relaxed_structures": [{"binding": "Its B is bonded to 2 Ru of the surface; 3 of its Cl are each bonded to 1 Ru of the surface.", "closest_bonds": ["adsorbate B (which had bonds to 3 Cl) to surface Ru, 2.15 Å", "adsorbate Cl (which had bonds to 1 B) to surface Ru, 2.46 Å"], "energy_from_the_same_zero_eV": -2.36}], "structure": {"about": "In Å, from the slab's nearest atom, with z along the outward normal.", "cell_ang": [[10.788, 0.0, 0.0], [-5.394, 8.504, 0.0], [0.0, 0.0, 29.0]], "adsorbate": ["B 0.00 0.23 2.11", "Cl 0.00 -1.69 2.79", "Cl 1.50 1.08 2.93", "Cl -1.50 1.08 2.93"], "nearest_atoms_of_the_slab": ["Ru 0.00 0.00 0.00", "Ru 1.40 2.13 0.73", "Ru -1.40 2.13 0.73", "Ru -1.34 -2.17 0.68", "Ru 1.34 -2.17 0.68", "Ru 2.72 -0.05 -0.04", "Ru -2.72 -0.05 -0.04", "Ru 4.07 2.09 0.64", "Ru -4.07 2.09 0.64", "Ru 0.00 -4.29 -0.03"]}}, "as_the_other_functionals_relaxed_it": {"rev-vdW-DF2": {"lattice_longer_by_percent": 0.5, "bond_from_its_B_to_Ru_ang": 2.13}, "vdW-DF2": {"lattice_longer_by_percent": 3.6, "bond_from_its_B_to_Ru_ang": 2.2}}, "orbital_levels_from_the_vacuum_eV": {"about": "An empty level within 1.2 eV of the vacuum is left out.", "r²SCAN+rVV10": {"free_adsorbate": {"highest_filled": -8.0, "lowest_empty": -2.4}}}, "runs_below": "They are those on the slab with its adsorbate, and any that ran out of memory. The references' had like inputs, and are left out with their warnings. The first steps were stopped after six on purpose, which the DFT code can call a failure.", "run_times": ["relaxations with a learned potential, and not DFT (68 atoms): 9 s on one shared H100.", "search for poses with the learned potential PET-MAD-S 1.6.0 and D3 (68 atoms): 1,003 s on 16 vCPUs (AMD EPYC).", "r²SCAN+rVV10 first steps from several poses in the DFT code, 4 runs (68 atoms): 747 to 2,849 s each on 8 vCPUs (AMD EPYC, Intel Xeon).", "r²SCAN+rVV10 relaxation, 2 runs (68 atoms): 464 to 1,099 s each on 8 vCPUs (Intel Xeon).", "r²SCAN+rVV10 forces at displaced structures, for vibrations, in the DFT code (68 atoms): 8,849 s on 8 vCPUs (Intel Xeon).", "r²SCAN+rVV10 single point, 3 runs (68 atoms): 811 to 1,097 s each on 8 vCPUs (Intel Xeon).", "rev-vdW-DF2 relaxation, 2 runs (68 atoms): 262 to 345 s each on 8 vCPUs (Intel Xeon).", "rev-vdW-DF2 single point, 2 runs (68 atoms): 141 to 147 s each on 8 vCPUs (Intel Xeon).", "vdW-DF2 relaxation, 2 runs (68 atoms): 391 to 417 s each on 8 vCPUs (Intel Xeon).", "vdW-DF2 single point, 2 runs (68 atoms): 168 to 244 s each on 8 vCPUs (Intel Xeon)."]}